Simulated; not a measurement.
{"formula": "Ag3VO4", "space_group": "C2/c", "property": "relaxed structure and ground state", "method": {"name": "MS2", "program": "VASP 6.6.1", "in_general": "The crystal is relaxed with density functional theory in VASP, a plane-wave PAW code, using MS2, a meta-GGA functional, with spin. DFT starts from a learned potential's guess (PET-MAD or PET-OMat) where that lies near the starting structure, and from the starting structure too where the guess goes far. A few collinear magnetic orders are tried wherever a moment survives, and the relaxation keeps the starting symmetry unless such an order lowers it. All this is at 0 K, for perfectly ordered crystals, without zero-point energy, spin–orbit coupling, a Hubbard U or long-range dispersion forces. VASP gives the energies, forces and stresses, and our own optimiser moves the atoms and the cell, with the stress corrected for the finite cutoff. In our tests, runs on one structure settled in states up to 0.17 eV per atom apart, and volumes were up to 8% too small."}, "values": {"volume_Å3_per_atom": 14.23, "density_g_per_cm3": 6.4, "formation_energy_eV_per_atom": -1.085, "band_gap_eV": 0.83, "least_direct_gap_eV": 1.19, "magnetic_order": "none"}, "structure": {"cell": {"a": 9.863, "b": 5.035, "c": 10.143, "beta": 115.3}, "sites": [["Ag", "4a", 0, 0, 0], ["Ag", "8f", 0.2389, 0.4497, 0.0928], ["V", "4e", 0, 0.5463, 0.25], ["O", "8f", 0.0949, 0.342, 0.3967], ["O", "8f", 0.1227, 0.2566, 0.7097]], "relaxed_in": "MS2", "starting_structure": "a measured one from the Crystallography Open Database", "before_relaxation": {"space_group": "C2/c", "cell": {"a": 10.177, "b": 4.979, "c": 10.215, "beta": 115.69}, "sites": [["Ag", "4a", 0, 0, 0], ["Ag", "8f", 0.2398, 0.4592, 0.0977], ["V", "4e", 0, 0.5362, 0.25], ["O", "8f", 0.0936, 0.3343, 0.3973], ["O", "8f", 0.1185, 0.2639, 0.7107]]}}, "measured": ["Measured at 100 K: a = 10.177 Å, b = 4.979 Å, c = 10.215 Å and β = 115.69° (Cloet et al., Chemistry of Materials, 2012; COD 4001677). The relaxed volume is 2.4% smaller. In the measured cell, the relaxed fractional coordinates put every atom within 0.07 Å of its measured place."], "notes_on_the_results": {"notes": ["Relaxed Ag₃VO₄: space group C2/c, 16 atoms in the primitive cell, 14.23 Å³ per atom, 6.40 g/cm³", "Neighbours: Ag1 has 4 O (2 at 2.34 and 2 at 2.40 Å) and 4 Ag at 3.11 Å [AgO₄ square, angles 82 to 98°]. Ag2 has 4 O (2 at 2.15 to 2.16 and 2 at 2.46 to 2.54 Å, the nearest two 178° apart) and 3 Ag (1 at 2.83 and 2 at 3.11 Å) [AgO₄, with angles of 80 to 178°]. V has 4 O (2 at 1.72 and 2 at 1.74 Å) [VO₄ tetrahedron]. O1 has 1 V at 1.72 Å and 3 Ag (1 at 2.16, 1 at 2.40 and 1 at 2.54 Å). O2 has 1 V at 1.74 Å and 3 Ag (1 at 2.15, 1 at 2.34 and 1 at 2.46 Å). The shortest Ag–V distance is 3.13 Å.", "Formation energy: −1.085 eV per atom, from fcc Ag (space group Fm-3m), bcc V (space group Im-3m) and O₂ molecules.", "Magnetism: no moments. No lower state came from starting with parallel or opposed spins.", "Band gap (MS2): 0.83 eV, indirect, from a point near k = (0, 0.59, 0) to a point near k = (0, 0.15, 0). The least direct gap is 1.19 eV, at a point near k = (0, 0.33, 0). Here k is in the reciprocal axes of the conventional cell."]}, "run_times": {"this_calculation": ["VASP, MS2 single point, 2 runs (16 atoms, light settings): 6.4 min (24 k-points, spin-polarised) and 6.5 min (50 k-points) on 4 vCPUs (AMD EPYC).", "VASP, MS2 single point, 4 runs (16 atoms): from 5.2 min (50 k-points, spin-polarised, light settings) to 7.7 min (120 k-points) on 16 vCPUs (AMD EPYC), summing to 25 min.", "The learned potential PET-OMat, finite-difference Hessian to precondition DFT's relaxation, 2 runs (16 atoms): 11 to 14 s each on 4 vCPUs.", "VASP, MS2 relaxation, 2 runs (16 atoms): 11 min (50 k-points, 3 steps) and 12 min (24 k-points, 6 steps) on 16 vCPUs (AMD EPYC).", "VASP, MS2 single point with band energies (16 atoms, 108 k-points, bands at 200 k-points): 32 min on 16 vCPUs (AMD EPYC).", "Together these used 22 vCPU-hours."]}}